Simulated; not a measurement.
{"formula": "CeNiSi2", "space_group": "Cmcm", "property": "magnetic ground state among collinear orders", "method": {"name": "r²SCAN", "program": "dft", "known_error": "On compounds of Ce, Yb and the actinides in our tests, it told rightly whether a magnet has a net moment or is an antiferromagnet in 29 of 41, and gave moments to 30 of 43 that have no magnetic order."}, "notes": ["The moments are spins alone, and a site's is that within a sphere whose radius is about 0.4 of its atom's shortest bond.", "r²SCAN leaves the 4f electron of trivalent Ce at the Fermi level, which can make an insulator a metal. A partly filled 4f shell has several states in r²SCAN, and a calculation can end in one that is up to 0.1 eV per atom above the lowest.", "r²SCAN can give a metal moments that are too large, or that the real one lacks, and can choose the wrong order.", "The moment on Ce is the spin alone, without the orbital moment, which opposes the spin and is usually larger."], "caution": "Some of these results are doubtful; see the notes after them.", "structure": {"cell": {"a": 4.12, "b": 16.306, "c": 4.045}, "sites": [["Ce", "4c", 0, 0.1067, 0.25], ["Ni", "4c", 0, 0.3186, 0.25], ["Si", "4c", 0, 0.4596, 0.25], ["Si", "4c", 0, 0.7506, 0.25]], "relaxed_in": "r²SCAN", "starting_structure": "a calculated one from the Materials Project"}, "values": {"magnetic_order": "antiferromagnetic", "kind_of_order_is_decided_in_this_method": true, "net_moment_μB_per_formula_unit": 0.0, "site_moments_μB": {"Ce": [0.65, -0.65]}, "list_of_orders": [{"order": "the ground state's order (spins opposed in half of the Ce–Ce pairs at 4.03 Å and all at 4.11 Å)", "energy_meV_per_magnetic_atom": -14.2}, {"order": "spins opposed in 3/4 of the Ce–Ce pairs at 4.03 Å and none at 4.11 Å", "energy_meV_per_magnetic_atom": -10.7}, {"order": "spins opposed in 3/4 of the Ce–Ce pairs at 4.03 Å and all at 4.11 Å", "energy_meV_per_magnetic_atom": -10.0}, {"order": "spins opposed in none of the Ce–Ce pairs at 4.03 Å and all at 4.11 Å", "energy_meV_per_magnetic_atom": -9.7}, {"order": "parallel spins", "energy_meV_per_magnetic_atom": 0}]}, "ground_state": {"method": "r²SCAN", "program": "dft", "energy_above_hull_meV_per_atom": 0}, "notes_on_the_results": {"notes": ["By their coarse meshes of k-points, the list's energies can be several meV off.", "Spins are opposed in all of the Ce–Ce pairs at 4.02 Å and in none at 4.04 Å. The spins form alternating (112) layers, 1.8 Å apart.", "This is the lowest state found from nine collinear starts. The list's distances and energies, per Ce, are from rougher runs with fewer k-points, on the structure relaxed from parallel spins. With the two compared states relaxed and with the full k-points, this state lies 14.2 meV per Ce below parallel spins. The list leaves out further states, from −9.7 up."]}}